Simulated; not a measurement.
{"material": "amorphous Sb₂₅Ge₁₅Te₃₁Se₂₉", "family": "selector and phase-change alloys", "design": {"base": "Sb", "second": "Te", "second_percent": 31, "third": "Se", "third_percent": 29, "fourth": "Ge", "fourth_percent": 15}, "nominal_atomic_percent": {"Ge": 15.0, "Sb": 25.0, "Se": 29.0, "Te": 31.0}, "method": "A learned potential (a NEP) cooled 6 melts of about 100 atoms (starting temperature 1200 K) at 0.7 to 2.1 K/ps, under 0.3 GPa, and another, PET-MAD, annealed them. r²SCAN+rVV10 then relaxed each glass's atoms and volume at 0 K. The melts were cooled under a load, which was chosen to bring six trial glasses near their measured densities. So fast a quench leaves more disorder than a real glass has, and the composition may really crystallise or unmix. The cells were relaxed in r²SCAN+rVV10 at one k-point, without spin, first by VASP and then more tightly by our DFT code, which moved a cell's atoms by up to 0.26 Å. The density, the neighbours, the spectrum and HSE06's levels are our DFT code's, of the cells as it left them. The moduli, the formation energy and any dielectric constant are VASP's, of the cells as VASP had left them. A cell counts as relaxed if no force is over 0.15 eV/Å. A learned potential proposes how the ions follow a strain or a field, and directions in which it slides are pinned. That can leave one cell's modulus a fifth too high. The moduli are Voigt's averages, an upper bound. Neighbours are counted within 0.4 Å of the sum of their covalent radii but not across four-membered rings, and their means are over the atoms. The mean bond length averages each kind of bond's median. The formation energy is from the elements' crystals and molecules, whose runs had their own cutoff and k-meshes, with no correction. The electrons' responses are plain r²SCAN's. The spectrum is our DFT code's, of independent electrons on a 2×2×2 mesh, with the empty bands raised by HSE06's shift. Tauc's line is fitted where α is 100,000 to 400,000 per cm. The index is at 1550 nm, from that spectrum alone. The index leaves out the defects' absorption, below the Tauc gap or under 0.25 eV in r²SCAN. From that cut up to the foot of the range of Tauc's fit, or to 0.2 eV above the cut if that is higher, ε₂ is capped by a curve of Tauc's form, (1 − cut/E)², which is scaled to meet the spectrum there, so that ε₂ falls to zero with no step. That shape is a choice. The index's standard error holds the cut and the cap still. A nearly gapless cell's index can be a fifth from the others'. The gap between a cell's HSE06 levels is left out where its gap at Γ in r²SCAN+rVV10 is under 0.25 eV, as such a cell may have a lower state with spin. In plain r²SCAN the mean gap of the cells whose HSE06 gaps are given is 0.73 eV at Γ, but 0.58 eV on the spectrum's mesh, so a gap at Γ can overstate a cell's band gap.", "check_against_measurements": {"summary": "Against measurements on chalcogenide films and glasses, this method's mean error, and its root-mean-square error in a change, were: density 3% low and 4% (32 cases, and 1 with no value); Young's modulus 14% low and 20% (32 cases); index 7% high and 11% (18 cases); dielectric constant κ 4% high and 24% (8 cases, and 2 with no value); Tauc gap 22% low and 29% (27 cases). Over amorphous materials of all sorts, they were 1% high and 2% for 50 bond lengths, and 1% high and 13% for 53 coordination numbers. Between like materials the Tauc gap did no better than predicting no change. There were too few cases to judge dielectric constant κ. No formation energy or thermal conductivity was compared. The check didn't have the cap on the spectrum, or our DFT code's relaxation, spectra and levels, so the errors with those are untested.", "properties": {"density": {"bar": "met", "least_change_taken_as_resolved": "10%"}, "Young's modulus": {"bar": "missed, with an error in a change of 20%, against a bar of 13% and 44% for predicting no change", "least_change_taken_as_resolved": "22%"}, "refractive index": {"bar": "missed, with an error in a change of 11%, against a bar of 3.5% and 22% for predicting no change", "least_change_taken_as_resolved": "13%"}, "mean bond length": {"bar": "missed, with an error in a change of 2.7% among films, against a bar of 2% and 22% for predicting no change", "least_change_taken_as_resolved": "4%"}, "mean coordination number": {"bar": "missed, with an error in a change of 13% (15% among films), against a bar of 10% and 69% for predicting no change", "least_change_taken_as_resolved": "17%"}}, "failed": {"Tauc gap, between like materials": "an error in a change of 29%, against a bar of 9% and 24% for predicting no change"}}, "density_g_per_cm3": {"mean": 5.326, "standard_error": 0.026, "cells": 6}, "youngs_modulus_gpa": null, "refractive_index": {"mean": 3.765, "standard_error": 0.049, "cells": 6}, "tauc_gap_ev": {"mean": 0.892, "standard_error": 0.043, "cells": 6}, "mean_coordination": {"mean": 2.627, "standard_error": 0.022, "cells": 6}, "mean_bond_length_angstrom": {"mean": 2.667, "standard_error": 0.005, "cells": 6}, "formation_energy_ev_per_atom": {"mean": -0.084, "standard_error": 0.001, "cells": 6}, "reuss_lower_bound_on_youngs_modulus_gpa": null, "neighbours": {"Ge": {"Ge": {"number": 0.178, "median_distance_angstrom": 2.537}, "Sb": {"number": 0.122, "median_distance_angstrom": 2.692}, "Se": {"number": 1.9, "median_distance_angstrom": 2.39}, "Te": {"number": 1.422, "median_distance_angstrom": 2.642}}, "Sb": {"Ge": {"number": 0.073, "median_distance_angstrom": 2.692}, "Sb": {"number": 0.053, "median_distance_angstrom": 2.951}, "Se": {"number": 1.307, "median_distance_angstrom": 2.653}, "Te": {"number": 1.747, "median_distance_angstrom": 2.867}}, "Se": {"Ge": {"number": 0.983, "median_distance_angstrom": 2.39}, "Sb": {"number": 1.126, "median_distance_angstrom": 2.653}}, "Te": {"Ge": {"number": 0.688, "median_distance_angstrom": 2.642}, "Sb": {"number": 1.409, "median_distance_angstrom": 2.867}, "Te": {"number": 0.065, "median_distance_angstrom": 2.75}}}, "spectrum": {"note": "Near and below the gap it includes the defect states that so fast a quench leaves. There one cell's transition can dominate, and so coarse a mesh can exaggerate it. Points that those lowest transitions dominate are left out.", "photon_energy_ev": [0.9, 1.4, 1.9, 2.4, 2.9, 3.4, 3.9], "epsilon_2": [1.406, 4.744, 9.611, 13.549, 15.097, 14.659, 13.052]}, "each_cells_hse06_gap_between_levels_at_gamma_ev": [1.137, 0.754, null, 0.74, 1.172, 1.189], "hse06_shift_of_the_spectrum_ev": 0.321, "each_cells_refractive_index": [3.7, 3.931, 3.822, 3.776, 3.779, 3.573], "notes_on_the_results": {"why_null": "Values of youngs_modulus_gpa and reuss_lower_bound_on_youngs_modulus_gpa that aren't known to be sound are left out.", "remarks": ["1 of the 6 melts showed Bragg peaks at first, and ended amorphous only when cooled again, faster.", "Cell 1 gave no response to a field. The electrons didn't reach self-consistency.", "Cell 2 gave no response to a field. As VASP had left it, its ε∞ was very uneven or far too large, as a level in the gap can make it, and is left out.", "Cell 3 gave no response to a field. As VASP had left it, its gap in r²SCAN is under 0.25 eV, which is too narrow for a finite field.", "HSE06's highest filled and lowest empty levels at Γ may be a defect's.", "HSE06's shift is how much further apart it puts the six levels on each side of the gap, on average, than r²SCAN does.", "Tauc's line is fitted to the cells' mean r²SCAN spectrum of independent electrons, raised by HSE06's shift, where α is 100,000 to 400,000 cm⁻¹.", "The cells that have a spectrum have a mean density of 5.326 g/cm³.", "The index depends on the place and the shape of its cut. With a linear ramp from 0.2 eV below the cut to 0.2 eV above it, in place of the cap, it would be 3.817."]}, "run_times": ["melt and quench on a learned NEP in LAMMPS, and an anneal on PET-MAD-S 1.6, 6 runs (97 to 103 atoms): 849 to 1,201 s each on 4 vCPUs (AMD EPYC, Intel Xeon).", "r²SCAN+rVV10 relaxation in our DFT code, 6 runs (97 to 103 atoms): 85 to 242 s each on 8 vCPUs (AMD EPYC, Intel Xeon).", "r²SCAN optical spectrum and HSE06 levels in our DFT code, 6 runs (97 to 103 atoms): 95 to 223 s each on 16 vCPUs (AMD EPYC, Intel Xeon)."]}